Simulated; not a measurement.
{"material": "amorphous SiO₂/largely crystalline HfO₂ with an oxide layer of 75% Y and 25% La", "family": "dipole layers between amorphous silica and largely crystalline hafnia", "design": {"dopant": "Y", "codopant": "La", "share": 25}, "added_cations_1e14_per_cm2": {"La": 1.81, "Y": 5.44}, "method": "Learned potentials made this structure. NEP89 quenched the two films, and PET-MAD relaxed them, and then, with every mass set to 25 u, melted the middle of the stack at 5000 K, held it at 3200 K for 4.5 ps, cooled it to 1400 K in 9 ps and then to 100 K, and relaxed it. r²SCAN at 500 eV (PAW, Γ point, dipole correction) then relaxed it for up to 12 steps, towards 0.12 eV/Å. Atoms tagged 0 stayed where the potentials put them, and those tagged 2 moved as one body. The undoped stacks' and crystalline oxides' values were calculated beforehand in the DFT code, with the same PAW files. A threshold shift is the vacuum step of a blank, which is the same stack with a layer of HfO₂, less this stack's.", "check_against_measurements": "This method missed its check: for six elements, differences between mean shifts were 0.32 V off, where 0.25 was allowed and predicting no change gives 0.44. That supports a large change's direction, and not its size. The other quantities are unchecked. Measured with Y alone, in other stacks: −0.14 V for 0.1 nm of its oxide, and −0.22 V for 0.7 nm (Zheng et al., IEEE Transactions on Electron Devices, 2022).", "limits": "There is no silicon channel, gate metal or fixed charge, and the layer was put at the interface by hand. The potentials have no explicit long-range electrostatics. PET-MAD's energies favour large dipoles more than r²SCAN's do, so it probably exaggerates differences between layers. The slab's free faces can set its gap. The melt's height is fixed by an assumed volume for each oxide, which the added thickness mostly repeats.", "note": "This is one small glass. Its step scatters from glass to glass by 0.6 to 1.2 V, depending on the layer, so only the mean of many is a prediction. A state's shares are as the DFT code divides it among the atoms, and another division would give other shares.", "zero_of_the_shifts": "The blank only adds HfO₂ to HfO₂, which should shift nothing, yet its vacuum step lies 0.26 ± 0.05 V from that of the stack with no layer, for an unknown cause. So the zero of these shifts is unsure by about that much, and those from the blank were mostly more negative than the measured ones.", "threshold_shift_of_all_cells_V": {"mean": -0.357, "standard_error": 0.072, "cells": 128, "mean_from_the_stack_with_no_layer": -0.092}, "r2SCAN": {"vacuum_step_hafnia_less_silica_eV": 0.009, "slab_gap_eV": 3.853, "highest_filled_state_shares": {"O": 0.95, "Si": 0.02, "Hf": 0.0, "Y": 0.02, "La": 0.0}, "lowest_empty_state_shares": {"O": 0.63, "Si": 0.15, "Hf": 0.01, "Y": 0.04, "La": 0.18}, "threshold_shift_V": -0.556, "largest_force_left_eV_per_angstrom": 0.182, "dopants": {"La": {"effective_coordination_number": 4.02, "oxygen_bond_angstrom": 2.321, "share_of_its_oxygens_on_Si": 0.5, "share_of_its_oxygens_on_Hf": 0.38}, "Y": {"effective_coordination_number": 5.09, "oxygen_bond_angstrom": 2.226, "share_of_its_oxygens_on_Si": 0.36, "share_of_its_oxygens_on_Hf": 0.6}}, "Si_O_Si_bridges": 43, "oxygens_on_one_Si": 10, "O_O_bonds": 0}, "structure_from_the_learned_potentials": {"cell_angstrom": [10.5, 10.5, 29.0], "elements": "O O Si Si O O O O O Si O O O Si Si Si O O Si O Si O O Si O Si O Si O O O O O O O Si Si O Si O Si Si Si O O O Si Si O Si O O O O Si O O Si O O O O O O Si O O O O O Si O Hf O O O O Hf Hf Hf O O O O O Hf O Hf O Hf O O O O Hf Hf O O Hf O O O Hf Hf Hf O O O O Hf O O Hf O O Hf Hf O O O O O O O O Hf O Hf O O O O Hf O O O Hf Hf O Hf O O Hf O Y Y La O O O O O O Y O O Y Y O O Y La O O", "tags": "01011100010100111110101100111011011000000010000101000001101110110101001122121222111121212111222212121112122211222112112212211112111212212221121211111111111111111111", "positions_angstrom": [[4.548, 9.423, 6.114], [9.964, 3.615, 9.043], [1.286, 8.733, 8.723], [0.767, 2.771, 9.483], [1.213, 5.326, 14.168], [3.374, 0.378, 10.15], [8.358, 1.677, 8.284], [8.595, 7.397, 7.577], [8.01, 4.345, 7.389], [5.079, 6.475, 9.956], [7.079, 8.586, 5.624], [0.317, 2.182, 10.921], [4.397, 6.359, 8.501], [4.321, 5.8, 7.004], [4.171, 7.978, 12.615], [2.413, 10.124, 11.209], [8.905, 8.162, 10.105], [7.742, 3.454, 16.59], [10.114, 6.982, 10.238], [0.946, 1.65, 8.266], [8.124, 7.084, 9.119], [2.76, 8.645, 8.035], [5.881, 1.237, 9.5], [2.68, 5.462, 13.559], [8.089, 6.135, 5.398], [7.242, 4.876, 6.045], [0.512, 2.535, 13.539], [4.294, 1.585, 9.585], [3.315, 9.328, 12.295], [6.336, 0.711, 5.142], [4.808, 7.543, 11.171], [4.502, 5.102, 10.591], [6.229, 2.314, 7.181], [2.299, 3.644, 16.27], [2.742, 4.391, 12.324], [0.662, 1.818, 6.655], [0.393, 9.435, 6.048], [3.767, 2.085, 8.116], [6.037, 2.273, 5.584], [2.039, 2.406, 6.079], [8.977, 3.139, 7.853], [6.831, 1.205, 8.182], [0.232, 1.446, 12.375], [0.237, 0.528, 5.749], [6.647, 10.227, 7.561], [4.456, 2.57, 5.443], [3.451, 2.866, 6.698], [8.363, 0.692, 13.956], [1.895, 8.942, 5.606], [3.315, 4.028, 10.848], [9.952, 2.892, 6.57], [6.951, 3.549, 5.072], [3.434, 4.455, 6.981], [9.718, 8.455, 5.455], [8.378, 7.651, 5.99], [4.133, 2.651, 10.787], [2.029, 3.787, 9.828], [3.227, 8.516, 6.461], [9.256, 0.816, 12.55], [0.242, 6.544, 11.618], [1.459, 0.376, 12.296], [3.613, 6.975, 6.134], [2.897, 6.98, 13.003], [6.6, 6.77, 9.508], [6.135, 9.835, 6.064], [9.012, 5.834, 9.726], [0.512, 7.299, 8.9], [7.342, 1.913, 14.149], [0.296, 9.447, 7.661], [5.799, 5.492, 6.438], [3.72, 4.452, 16.15], [1.419, 9.3, 10.233], [1.494, 0.15, 22.398], [5.329, 8.904, 21.919], [1.252, 5.431, 18.232], [0.125, 0.153, 23.871], [1.29, 7.16, 20.18], [9.331, 1.899, 23.498], [1.493, 7.15, 22.397], [9.331, 8.898, 23.501], [9.142, 8.946, 18.147], [7.469, 7.449, 16.415], [3.988, 7.002, 19.773], [6.535, 8.831, 18.468], [5.374, 7.153, 23.877], [7.83, 7.171, 18.557], [8.185, 0.149, 23.926], [5.206, 5.331, 19.774], [2.606, 1.9, 22.114], [10.373, 5.492, 19.767], [3.95, 3.718, 19.898], [7.31, 10.472, 16.715], [0.126, 7.152, 23.872], [8.185, 3.65, 23.925], [4.078, 8.898, 23.502], [6.742, 7.15, 22.403], [1.834, 10.499, 15.98], [0.078, 5.405, 21.914], [3.091, 10.459, 17.673], [7.854, 1.9, 22.115], [4.551, 0.239, 16.282], [9.223, 0.064, 20.123], [7.785, 3.566, 18.583], [1.493, 3.65, 22.397], [5.09, 8.777, 19.807], [8.185, 7.149, 23.928], [5.374, 0.152, 23.876], [7.854, 5.401, 22.114], [9.158, 5.61, 17.935], [4.944, 1.832, 19.8], [7.856, 8.899, 22.115], [5.374, 3.652, 23.877], [4.078, 5.399, 23.503], [0.017, 7.899, 15.095], [1.265, 3.619, 20.234], [4.078, 1.898, 23.504], [7.732, 0.132, 18.725], [6.579, 5.41, 18.256], [0.079, 8.904, 21.914], [5.328, 5.404, 21.92], [6.513, 7.059, 20.269], [0.125, 3.651, 23.87], [2.933, 3.65, 23.925], [9.258, 7.193, 20.004], [3.783, 5.195, 17.647], [10.38, 1.836, 19.798], [6.484, 3.668, 20.262], [6.743, 0.149, 22.404], [6.409, 0.161, 20.305], [6.351, 1.912, 18.382], [9.278, 3.764, 19.932], [2.934, 0.149, 23.926], [2.524, 7.182, 18.317], [0.078, 1.904, 21.912], [2.607, 8.9, 22.111], [1.191, 0.237, 20.276], [9.33, 5.4, 23.499], [6.742, 3.65, 22.403], [5.327, 1.905, 21.919], [2.381, 3.576, 18.518], [1.556, 8.976, 18.324], [2.932, 7.149, 23.924], [0.057, 8.999, 19.775], [2.606, 5.4, 22.113], [8.984, 9.169, 15.885], [1.959, 8.59, 14.835], [7.015, 5.248, 15.621], [4.063, 8.579, 17.718], [8.87, 1.803, 18.397], [5.08, 3.634, 15.984], [9.08, 5.221, 14.644], [0.936, 2.16, 18.031], [7.683, 9.735, 14.187], [0.212, 5.945, 16.087], [4.924, 8.187, 14.01], [3.985, 10.453, 19.633], [5.755, 8.957, 16.051], [0.78, 1.862, 15.783], [3.548, 1.912, 18.22], [2.181, 7.088, 16.304], [6.237, 1.804, 16.058], [10.016, 4.68, 12.736], [3.784, 5.298, 14.734], [9.58, 0.706, 15.128]]}, "structure_after_r2SCAN": {"cell_angstrom": [10.5, 10.5, 29.0], "elements": "O O Si Si O O O O O Si O O O Si Si Si O O Si O Si O O Si O Si O Si O O O O O O O Si Si O Si O Si Si Si O O O Si Si O Si O O O O Si O O Si O O O O O O Si O O O O O Si O Hf O O O O Hf Hf Hf O O O O O Hf O Hf O Hf O O O O Hf Hf O O Hf O O O Hf Hf Hf O O O O Hf O O Hf O O Hf Hf O O O O O O O O Hf O Hf O O O O Hf O O O Hf Hf O Hf O O Hf O Y Y La O O O O O O Y O O Y Y O O Y La O O", "tags": "01011100010100111110101100111011011000000010000101000001101110110101001122121222111121212111222212121112122211222112112212211112111212212221121211111111111111111111", "positions_angstrom": [[4.548, 9.423, 6.114], [9.972, 3.624, 9.037], [1.286, 8.733, 8.723], [0.852, 2.85, 9.392], [1.115, 5.1, 13.813], [3.474, 0.203, 10.026], [8.358, 1.677, 8.284], [8.595, 7.397, 7.577], [8.01, 4.345, 7.389], [5.153, 6.339, 9.895], [7.079, 8.586, 5.624], [0.589, 2.358, 10.893], [4.397, 6.359, 8.501], [4.321, 5.8, 7.004], [4.145, 7.841, 12.487], [2.49, 10.081, 11.152], [8.905, 8.216, 10.057], [7.646, 3.02, 15.9], [10.133, 7.09, 10.266], [0.946, 1.65, 8.266], [8.163, 7.083, 9.124], [2.76, 8.645, 8.035], [5.899, 1.267, 9.5], [2.583, 5.397, 13.316], [8.089, 6.135, 5.398], [7.242, 4.876, 6.045], [0.264, 2.395, 13.453], [4.296, 1.506, 9.556], [3.383, 9.253, 12.21], [6.336, 0.711, 5.142], [4.706, 7.357, 11.047], [4.747, 4.844, 10.388], [6.229, 2.314, 7.181], [2.17, 3.3, 15.848], [2.702, 4.497, 11.974], [0.662, 1.818, 6.655], [0.393, 9.435, 6.048], [3.767, 2.085, 8.116], [6.037, 2.273, 5.584], [2.039, 2.406, 6.079], [8.977, 3.139, 7.853], [6.831, 1.205, 8.182], [0.28, 1.405, 12.199], [0.237, 0.528, 5.749], [6.647, 10.227, 7.561], [4.456, 2.57, 5.443], [3.451, 2.866, 6.698], [8.332, 0.268, 13.199], [1.895, 8.942, 5.606], [3.374, 3.988, 10.623], [9.952, 2.892, 6.57], [6.951, 3.549, 5.072], [3.434, 4.455, 6.981], [9.718, 8.455, 5.455], [8.378, 7.651, 5.99], [3.967, 2.506, 10.778], [2.136, 3.872, 9.522], [3.227, 8.516, 6.461], [9.348, 0.719, 11.948], [0.287, 6.681, 11.625], [1.576, 0.414, 12.192], [3.613, 6.975, 6.134], [2.799, 6.958, 12.895], [6.653, 6.704, 9.468], [6.135, 9.835, 6.064], [9.066, 5.87, 9.795], [0.512, 7.299, 8.9], [7.175, 1.343, 13.484], [0.296, 9.447, 7.661], [5.799, 5.492, 6.438], [3.613, 4.032, 15.686], [1.413, 9.297, 10.225], [1.414, -0.268, 21.815], [5.249, 8.486, 21.336], [1.173, 5.027, 17.732], [0.046, -0.264, 23.288], [1.176, 6.756, 19.634], [9.252, 1.482, 22.916], [1.414, 6.732, 21.814], [9.252, 8.48, 22.918], [8.947, 8.506, 17.53], [7.194, 6.988, 15.887], [3.91, 6.612, 19.238], [6.386, 8.442, 17.924], [5.294, 6.735, 23.294], [7.71, 6.758, 17.99], [8.106, -0.268, 23.344], [5.123, 4.941, 19.187], [2.526, 1.482, 21.532], [10.27, 5.037, 19.221], [3.884, 3.34, 19.449], [7.08, 9.97, 16.006], [0.047, 6.735, 23.289], [8.106, 3.233, 23.342], [3.999, 8.481, 22.919], [6.663, 6.732, 21.82], [1.568, 10.29, 15.598], [-0.001, 4.988, 21.331], [2.848, 10.313, 17.238], [7.774, 1.482, 21.532], [4.295, -0.141, 15.802], [9.105, -0.293, 19.47], [7.734, 3.161, 17.901], [1.414, 3.232, 21.815], [4.938, 8.461, 19.275], [8.106, 6.731, 23.345], [5.295, -0.266, 23.293], [7.775, 4.983, 21.531], [9.043, 5.134, 17.401], [4.997, 1.484, 19.225], [7.777, 8.482, 21.532], [5.295, 3.234, 23.294], [3.998, 4.982, 22.92], [-0.179, 7.521, 14.783], [1.161, 3.223, 19.678], [3.999, 1.481, 22.921], [7.673, -0.292, 18.024], [6.504, 4.946, 17.651], [-0.0, 8.487, 21.332], [5.248, 4.987, 21.337], [6.436, 6.632, 19.673], [0.046, 3.234, 23.287], [2.854, 3.233, 23.342], [9.162, 6.763, 19.414], [3.77, 4.769, 17.18], [10.339, 1.386, 19.22], [6.431, 3.228, 19.63], [6.664, -0.269, 21.821], [6.376, -0.233, 19.686], [6.426, 1.47, 17.746], [9.201, 3.259, 19.281], [2.854, -0.268, 23.343], [2.378, 6.847, 17.864], [-0.001, 1.487, 21.33], [2.528, 8.483, 21.528], [1.09, -0.22, 19.726], [9.25, 4.982, 22.917], [6.663, 3.233, 21.82], [5.248, 1.488, 21.336], [2.381, 3.198, 18.054], [1.331, 8.588, 17.779], [2.853, 6.732, 23.342], [-0.119, 8.57, 19.194], [2.526, 4.983, 21.53], [8.545, 8.6, 15.017], [1.649, 8.402, 14.551], [6.792, 4.864, 15.025], [3.819, 8.324, 17.383], [9.033, 1.346, 17.522], [4.93, 3.184, 15.372], [8.894, 5.024, 14.107], [1.17, 1.533, 17.652], [7.837, 9.247, 13.097], [0.095, 5.586, 15.677], [5.073, 7.829, 13.75], [3.897, 10.187, 19.15], [5.394, 8.503, 15.836], [0.218, 1.473, 15.581], [3.689, 1.66, 17.641], [2.081, 6.769, 15.852], [6.086, 1.347, 15.382], [9.957, 4.577, 12.291], [3.729, 5.06, 14.396], [9.412, 0.162, 14.493]]}, "run_times": ["melt and quench of 2 cells with the learned potential PET-MAD, 64 runs (164 atoms): 2,254 to 5,238 s each on 4 vCPUs (AMD EPYC, Intel Xeon).", "r²SCAN relaxation, 128 runs (164 atoms): 128 to 759 s each on 16 vCPUs (AMD EPYC, Intel Xeon).", "HSE06 single point, 4 runs (164 atoms): 476 to 512 s each on 16 vCPUs (AMD EPYC)."]}